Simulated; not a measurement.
{"formula": "MgZn7Se8", "space_group": "F-43m", "property": "a dopant's or impurity's charge states, levels and formation energy", "of": {"defect": "Cr on Zn's site", "site": ["Zn", "4b", 0.5, 0.5, 0.5]}, "series": ["Guests on Zn's site in MgZn7Se8 (F-43m)", "Cr on Zn's site in different crystals"], "results": {"r²SCAN": {"method": {"name": "r²SCAN supercell at one k-point, searched from several starting structures in PBEsol, corrected for its size, and set against HSE06's band edges, with the energies of the states that are stable or nearly so from a larger supercell of 128 atoms", "program": "VASP 6.6.1 for the supercells and the alignment of the band edges, and our DFT code for the host's permittivities, gap in HSE06 and competing phases, with our own scripts for the search, the relaxations and the size correction", "known_error": "As it's run here, against 45 measured levels of 3d metals on a site (19 in Si or Ge), this method was 0.21 eV off on average, or 17% of the gap (101% at worst), and mostly too high, where guessing mid-gap is 24% off. Any that it didn't find in the gap (8) count as at its edge. That missed our pass mark, since it often mistook the change from one guest to another. As it's run here, 30 levels of 3d metals were 0.19 eV from measured ones on average, or 22% of their mean depth, and mostly too high. Any that it didn't find in the gap (1) count as at its edge. The tests of the method as it's run here weren't blind: the calculation, and our rules for which values count, were refined after results on those cases had been seen, though nothing was fitted to them. With earlier builds and no larger supercell, a blind test passed our mark on 28 levels of Ti to Cu, nearly all in tetrahedral semiconductors, whose depths were 0.18 eV from measured ones on average (21% of the mean depth), though both in gaps of over 3.5 eV were 0.8 eV too high. Formation energies were checked only for 8 interstitial 3d metals in Si, and were 0.43 eV (16%) from measured ones on average, and mostly too low.", "formation_energies": "They are VASP's, all raised by 0.04 eV, which is our DFT code's difference from it on single points at a charge of 0, each with its own elements. That is because VASP's PAW files here are lighter."}, "values": {"host_band_gap_in_HSE06_eV": 2.5, "stable_charges": [2, 1, 0, -1], "transition_levels": [{"charges": "+2/+1", "above_valence_band_eV": 0.1, "below_conduction_band_eV": 2.39}, {"charges": "+1/0", "above_valence_band_eV": 0.85, "below_conduction_band_eV": 1.65}, {"charges": "0/-1", "above_valence_band_eV": 2.09, "below_conduction_band_eV": 0.41}], "formation_energy_with_fermi_level_at_valence_band_top_eV": {"+2": -0.09, "+1": 0.02, "0": 0.86, "-1": 2.95}, "formation_energy_with_fermi_level_in_mid_gap_eV": 0.86, "growth_for_these_energies": {"favours_the_defect": "most", "chemical_potentials_from_elements_at_0_K_eV": {"Cr": 0.0, "Zn": -0.23}, "in_equilibrium_with": ["the phases into which the crystal would decompose, in its place", "elemental Cr", "solid ZnSe from the Materials Project", "solid ZnCr₂Se₄ from the Materials Project"]}, "unpaired_electrons": {"+2": 2, "+1": 3, "0": 4, "-1": 5}, "capture_of_a_carrier": {"charge_before": 1, "captures": "electron", "zero_phonon_line_eV": 1.65, "relaxation_energy_eV": 0.26, "mean_phonon_energy_meV": 23, "huang_rhys_factor": 11.0, "classical_barrier_to_nonradiative_capture_eV": 1.88, "emission_peak_if_radiative_eV": 1.39, "emission_width_at_300_K_eV": 0.28}}, "bader_charges": {"method": "Bader's partition of r²SCAN's density in our DFT code, on VASP's structures and spins, in units of e. They are usually much smaller than formal charges.", "by_the_cell's_charge": {"+2": {"guest": 1.28, "atom_that_it_replaces": 0.84, "nearest_neighbours": [{"element": "Se", "count": 4, "mean_charge": -0.78, "in_the_perfect_crystal": -0.84}]}, "+1": {"guest": 1.25, "atom_that_it_replaces": 0.84, "nearest_neighbours": [{"element": "Se", "count": 4, "mean_charge": -0.86, "in_the_perfect_crystal": -0.84}]}, "0": {"guest": 1.12, "atom_that_it_replaces": 0.84, "nearest_neighbours": [{"element": "Se", "count": 4, "mean_charge": -0.91, "in_the_perfect_crystal": -0.84}]}, "−1": {"guest": 0.81, "atom_that_it_replaces": 0.84, "nearest_neighbours": [{"element": "Se", "count": 4, "mean_charge": -0.93, "in_the_perfect_crystal": -0.84}]}}}, "second_code": {"method": "Our DFT code repeated the stable states in r²SCAN as single points on VASP's structures and spins, with its own PAW files and its own energies of the elements. It then searched each for a lower electronic state, with the spin free and the atoms held. The structures, the band edges, any change in a larger supercell and any hydrogen-like estimate are taken from the first calculation, so those aren't checked.", "levels_above_valence_band": {"(+2/+1)": {"VASP_eV": 0.1, "dft_eV": 0.12, "difference_as_percent_of_the_gap": 0.5}, "(+1/0)": {"VASP_eV": 0.85, "dft_eV": 0.87, "difference_as_percent_of_the_gap": 1.0}, "(0/−1)": {"VASP_eV": 2.09, "dft_eV": 2.12, "difference_as_percent_of_the_gap": 1.4}}, "formation_energy_from_the_elements_in_mid_gap": {"VASP_eV": 1.05, "dft_eV": 1.09, "difference_as_percent": 4.1}, "search_by_charge": {"+2": "It found no state more than 0.05 eV lower.", "+1": "It found no state more than 0.05 eV lower.", "0": "It found no state more than 0.05 eV lower.", "−1": "It found no state more than 0.05 eV lower."}}}, "HSE06": {"method": {"name": "HSE06 supercell at one k-point, with the atoms relaxed from where r²SCAN left them after a search in PBEsol, and corrected for its size, with r²SCAN's changes of energy in a larger supercell of 128 atoms", "program": "Our DFT code, after the semilocal runs in VASP 6.6.1, with our own scripts for the search, the relaxations and the size correction", "known_error": "As it's run here, against 45 measured levels of 3d metals on a site (19 in Si or Ge), this method was 0.18 eV off on average, or 16% of the gap (101% at worst), where guessing mid-gap is 24% off. Any that it didn't find in the gap (7) count as at its edge. That missed our pass mark, since it often mistook the change from one guest to another. As it's run here, 30 levels of 3d metals were 0.18 eV from measured ones on average, or 21% of their mean depth. Any that it didn't find in the gap (5) count as at its edge. The tests of the method as it's run here weren't blind: the calculation, and our rules for which values count, were refined after results on those cases had been seen, though nothing was fitted to them."}, "values": {"host_band_gap_eV": 2.5, "stable_charges": [1, 0, -1], "transition_levels": [{"charges": "+1/0", "above_valence_band_eV": 0.48, "below_conduction_band_eV": 2.02}, {"charges": "0/-1", "above_valence_band_eV": 2.22, "below_conduction_band_eV": 0.28}], "capture_of_a_carrier": {"charge_before": 1, "captures": "electron", "zero_phonon_line_eV": 2.02, "relaxation_energy_eV": 0.36, "mean_phonon_energy_meV": 24, "huang_rhys_factor": 14.9, "classical_barrier_to_nonradiative_capture_eV": 1.91, "emission_peak_if_radiative_eV": 1.66, "emission_width_at_300_K_eV": 0.33}}}, "DD-RSH-CAM": {"method": {"name": "DD-RSH-CAM supercell at one k-point, with the atoms relaxed from where r²SCAN left them after a search in PBEsol, and also from where the other hybrid did, and corrected for its size, with r²SCAN's changes of energy in a larger supercell of 128 atoms", "program": "Our DFT code, after the semilocal runs in VASP 6.6.1, with our own scripts for the search, the relaxations and the size correction", "known_error": "As it's run here, against 42 measured levels of 3d metals on a site (19 in Si or Ge), this method was 0.23 eV off on average, or 19% of the gap (89% at worst), where guessing mid-gap is 24% off. Any that it didn't find in the gap (7) count as at its edge. That missed our pass mark, since it often mistook the change from one guest to another. It gave no value for 3 more. As it's run here, 27 levels of 3d metals were 0.44 eV from measured ones on average, or 51% of their mean depth. We count that as a miss. Any that it didn't find in the gap (7) count as at its edge. It gave no value for 3 more, which may be the harder ones. The tests of the method as it's run here weren't blind: the calculation, and our rules for which values count, were refined after results on those cases had been seen, though nothing was fitted to them."}, "values": {"host_band_gap_eV": 3.2, "stable_charges": [1, 0, -1], "transition_levels": [{"charges": "+1/0", "above_valence_band_eV": 0.38, "below_conduction_band_eV": 2.82}, {"charges": "0/-1", "above_valence_band_eV": 2.91, "below_conduction_band_eV": 0.29}]}}}, "formation_energy_from_the_elements_in_mid_gap": {"about": "The guest comes from its element at 0 K, and any atom that it replaces returns to its own, so no compound limits their chemical potentials. The Fermi level is in the middle of HSE06's gap, and each method has its own lowest charge there. The elements have r²SCAN's structures and magnetic orders in each method, but for weak moments and moves worth under 0.05 eV, and any change that r²SCAN found in a larger supercell is added in each. Unless it's noted otherwise, the r²SCAN and rev-vdW-DF2 values are VASP's, shifted by our DFT code's difference from it on single points in r²SCAN. The HSE06 value comes from the same code and supercells as its levels, with no dispersion forces. The rev-vdW-DF2 value comes from single points in VASP on r²SCAN's structures and spins, at each charge within 0.5 eV of the lowest in r²SCAN. HSE06's and rev-vdW-DF2's formation energies haven't been checked against measurements. HSE06's value rests on elemental Cr, and a hybrid is poorly suited to a magnetic metal.", "r²SCAN": {"program": "VASP, shifted towards our DFT code", "charge": 0, "energy_eV": 1.09}, "HSE06": {"program": "our DFT code", "charge": 0, "energy_eV": 0.7, "by_charge_with_fermi_level_at_valence_band_top_eV": {"+1": 0.23, "0": 0.7, "−1": 2.92}}, "rev-vdW-DF2": {"program": "VASP, shifted towards our DFT code", "charge": 0, "energy_eV": 1.68}, "agreement": {"on_the_sign": "they agree", "spread_eV": 0.98, "spread_as_percent_of_the_mean_size": 85}}, "explaining_quantities": {"about": "These are for the first supercell, and the charges that came out stable, except those whose energy is only an estimate. Each functional relaxes from the last one's structure, and stops once it's predicted to gain under 8 meV more (16 in r²SCAN, after its first step), so distances may be a few hundredths of an Å off its own minimum, or still the last one's. One k-point can split bonds that should be equal, by as much as 6% for a soft centre in a narrow gap, and so a splitting of that size doesn't show a real distortion. A guest's move off its site may be false too. Orbitals are Kohn–Sham ones at the supercell's one k-point, which misses the band edges, and count from that functional's own valence-band top with no correction for the cell's charge, so they aren't transition levels. The nearest atoms needn't all be bonded.", "host_band_edges_on_r²SCAN's_structure_with_the_mean_potentials_aligned": {"r²SCAN": {"valence_band_top_eV": 0.0, "conduction_band_bottom_eV": 1.95}, "HSE06": {"valence_band_top_eV": -0.34, "conduction_band_bottom_eV": 2.16}}, "host_static_permittivity_in_r²SCAN_principal_values": [9.2, 9.2, 9.2], "r²SCAN": {"moments_and_shares": "within VASP's atomic spheres", "nearest_atoms_of_the_replaced_atom_Å": {"Se": [2.47, 2.47, 2.47, 2.47]}, "by_charge": {"+2": {"nearest_atoms_Å": {"Se": [2.4, 2.4, 2.4, 2.41]}, "guest_off_its_site_Å": 0.04, "largest_move_of_a_host_atom_Å": 0.11, "the_cell's_moment_μB": 2, "moment_on_the_guest_μB": 2.52, "highest_filled_orbital": {"eV": -0.24, "percent_on_the_guest": 1}, "lowest_empty_orbital": {"eV": 0.4, "percent_on_the_guest": 62}}, "+1": {"nearest_atoms_Å": {"Se": [2.46, 2.46, 2.47, 2.49]}, "guest_off_its_site_Å": 0.04, "largest_move_of_a_host_atom_Å": 0.07, "the_cell's_moment_μB": 3, "moment_on_the_guest_μB": 2.95, "highest_filled_orbital": {"eV": 0.0, "percent_on_the_guest": 52}, "lowest_empty_orbital": {"eV": 0.71, "percent_on_the_guest": 61}}, "0": {"nearest_atoms_Å": {"Se": [2.51, 2.54, 2.54, 2.57]}, "guest_off_its_site_Å": 0.01, "largest_move_of_a_host_atom_Å": 0.1, "the_cell's_moment_μB": 4, "moment_on_the_guest_μB": 3.38, "highest_filled_orbital": {"eV": 0.75, "percent_on_the_guest": 66}, "lowest_empty_orbital": {"eV": 1.27, "percent_on_the_guest": 75}}, "-1": {"nearest_atoms_Å": {"Se": [2.55, 2.56, 2.56, 2.56]}, "guest_off_its_site_Å": 0.0, "largest_move_of_a_host_atom_Å": 0.09, "the_cell's_moment_μB": 5, "moment_on_the_guest_μB": 3.75, "highest_filled_orbital": {"eV": 1.94, "percent_on_the_guest": 83}, "lowest_empty_orbital": {"eV": 2.88, "percent_on_the_guest": 2}}}}, "HSE06": {"moments_and_shares": "Hirshfeld's and Voronoi's, in our DFT code", "nearest_atoms_of_the_replaced_atom_Å": {"Se": [2.47, 2.47, 2.47, 2.47]}, "by_charge": {"+1": {"nearest_atoms_Å": {"Se": [2.43, 2.43, 2.43, 2.47]}, "guest_off_its_site_Å": 0.06, "largest_move_of_a_host_atom_Å": 0.08, "the_cell's_moment_μB": 3, "moment_on_the_guest_μB": 3.16, "highest_filled_orbital": {"eV": -0.23, "percent_on_the_guest": 1}, "lowest_empty_orbital": {"eV": 1.31, "percent_on_the_guest": 55}}, "0": {"nearest_atoms_Å": {"Se": [2.49, 2.53, 2.53, 2.56]}, "guest_off_its_site_Å": 0.02, "largest_move_of_a_host_atom_Å": 0.1, "the_cell's_moment_μB": 4, "moment_on_the_guest_μB": 3.72, "highest_filled_orbital": {"eV": 0.29, "percent_on_the_guest": 32}, "lowest_empty_orbital": {"eV": 2.37, "percent_on_the_guest": 70}}, "-1": {"nearest_atoms_Å": {"Se": [2.55, 2.56, 2.56, 2.56]}, "guest_off_its_site_Å": 0.0, "largest_move_of_a_host_atom_Å": 0.09, "the_cell's_moment_μB": 5, "moment_on_the_guest_μB": 4.35, "highest_filled_orbital": {"eV": 1.75, "percent_on_the_guest": 70}, "lowest_empty_orbital": {"eV": 3.45, "percent_on_the_guest": 2}}}}, "DD-RSH-CAM": {"moments_and_shares": "Hirshfeld's and Voronoi's, in our DFT code", "nearest_atoms_of_the_replaced_atom_Å": {"Se": [2.47, 2.47, 2.47, 2.47]}, "by_charge": {"+1": {"nearest_atoms_Å": {"Se": [2.43, 2.43, 2.43, 2.47]}, "guest_off_its_site_Å": 0.08, "largest_move_of_a_host_atom_Å": 0.09, "the_cell's_moment_μB": 3, "moment_on_the_guest_μB": 3.19, "highest_filled_orbital": {"eV": -0.23, "percent_on_the_guest": 1}, "lowest_empty_orbital": {"eV": 2.01, "percent_on_the_guest": 58}}, "0": {"nearest_atoms_Å": {"Se": [2.52, 2.55, 2.55, 2.58]}, "guest_off_its_site_Å": 0.02, "largest_move_of_a_host_atom_Å": 0.11, "the_cell's_moment_μB": 4, "moment_on_the_guest_μB": 3.77, "highest_filled_orbital": {"eV": 0.03, "percent_on_the_guest": 11}, "lowest_empty_orbital": {"eV": 3.72, "percent_on_the_guest": 66}}, "-1": {"nearest_atoms_Å": {"Se": [2.57, 2.57, 2.57, 2.57]}, "guest_off_its_site_Å": 0.0, "largest_move_of_a_host_atom_Å": 0.1, "the_cell's_moment_μB": 5, "moment_on_the_guest_μB": 4.46, "highest_filled_orbital": {"eV": 1.55, "percent_on_the_guest": 65}, "lowest_empty_orbital": {"eV": 4.14, "percent_on_the_guest": 1}}}}}, "structure": {"host": {"relaxed_in": "r²SCAN", "relaxed_by": "our DFT code", "cell": {"a": 11.404}, "sites": [["Mg", "4a", 0, 0, 0], ["Zn", "4b", 0.5, 0.5, 0.5], ["Zn", "24g", 0.0001, 0.25, 0.25], ["Se", "16e", 0.128, 0.128, 0.128], ["Se", "16e", 0.6251, 0.6251, 0.6251]], "starting_structure": "an ordered model of a disordered alloy, made by putting other elements into a structure from the Materials Project or the Crystallography Open Database and relaxing it with the learned potential PET-OMat"}, "defect_in_r²SCAN": {"supercell_vectors_Å": [[0.0, 11.404, 0.0], [-11.404, 0.0, 0.0], [0.0, 0.0, 11.404]], "the_16_nearest_atoms_from_the_guest_by_charge_Å": {"+2": [["Se", -1.38, -1.38, 1.39], ["Se", -1.43, 1.36, -1.36], ["Se", 1.37, -1.43, -1.36], ["Se", 1.37, 1.36, 1.43], ["Zn", 0.03, 2.86, -2.86], ["Zn", 2.86, 0.03, -2.86], ["Zn", 2.87, 2.86, -0.02], ["Zn", -2.92, -0.09, -2.87], ["Zn", -2.92, 2.87, 0.09], ["Zn", -0.09, -2.92, -2.87], ["Zn", -0.09, 2.87, 2.92], ["Zn", 2.88, -2.92, 0.09], ["Zn", 2.88, -0.09, 2.92], ["Zn", -2.91, -2.91, -0.04], ["Zn", -2.91, 0.04, 2.92], ["Zn", 0.04, -2.91, 2.92]], "+1": [["Se", 1.46, 1.46, 1.35], ["Se", -1.35, 1.46, -1.46], ["Se", 1.46, -1.35, -1.46], ["Se", -1.44, -1.44, 1.44], ["Zn", 2.89, -0.01, 2.83], ["Zn", -0.01, 2.89, 2.83], ["Zn", -2.84, 2.89, 0.01], ["Zn", 2.89, -2.85, 0.01], ["Zn", -2.84, -0.01, -2.9], ["Zn", -0.01, -2.84, -2.9], ["Zn", -2.87, 0.03, 2.87], ["Zn", 0.03, -2.87, 2.87], ["Zn", -2.87, -2.87, -0.03], ["Zn", 2.91, 2.91, -0.07], ["Zn", 0.07, 2.91, -2.92], ["Zn", 2.91, 0.06, -2.92]], "0": [["Se", -1.4, 1.47, -1.47], ["Se", 1.41, 1.52, 1.47], ["Se", 1.41, -1.47, -1.51], ["Se", -1.46, -1.49, 1.49], ["Zn", 2.82, 0.01, 2.85], ["Zn", 2.82, -2.85, -0.02], ["Zn", -2.84, 2.85, 0.01], ["Zn", -2.84, -0.02, -2.85], ["Zn", 2.83, 2.88, 0.01], ["Zn", 2.83, -0.01, -2.88], ["Zn", -2.86, -0.03, 2.88], ["Zn", -2.86, -2.88, 0.03], ["Zn", 0.01, 2.89, -2.89], ["Zn", -0.02, -2.89, 2.9], ["Zn", -0.03, -2.9, -2.89], ["Zn", -0.03, 2.9, 2.9]], "-1": [["Se", -1.47, -1.47, 1.48], ["Se", 1.48, 1.48, 1.48], ["Se", 1.48, -1.48, -1.48], ["Se", -1.48, 1.48, -1.48], ["Zn", 2.85, 2.85, 0.04], ["Zn", -0.03, -2.85, 2.85], ["Zn", -0.03, 2.85, -2.85], ["Zn", -2.85, -2.85, 0.03], ["Zn", 0.04, 2.85, 2.85], ["Zn", -2.85, -0.03, 2.85], ["Zn", 2.85, -0.03, -2.85], ["Zn", 2.86, -2.85, -0.03], ["Zn", -2.85, 2.85, -0.03], ["Zn", 0.03, -2.85, -2.86], ["Zn", 2.86, 0.04, 2.85], ["Zn", -2.85, 0.04, -2.86]]}}}, "notes": {"on all the methods": ["Charges from +4 to −2 were calculated, in a supercell of 64 atoms whose images lie 11.4 Å apart. There, at one mean-value k-point, away from Γ, VASP relaxed 91 defect structures with PBEsol, and then, with r²SCAN, the best at each charge that the defect held. A relaxation stops, often at its first step in the second functional, once it is predicted to gain under 4 meV more in the first or 8 meV in the second (16 after its first step), and that gain is counted. One that runs out of steps may have up to 50 meV left. The size correction (after Kumagai and Oba) uses a static permittivity of 9.2. Of the structures in PBEsol, 16 began from random distortions on the reported site, at charges of +2, +1, 0 and −1. Where PBEsol left other forms near the best there, the lowest few were relaxed in r²SCAN too. That stage found no clearly lower state that is counted. Since the first supercell's size can decide between close structures, one more of them, at a charge of 0, was relaxed in r²SCAN in a larger one too. No clearly lower state came of that. Each of two sites of Zn had its own search through the charges. The numbers here are for the site Zn1, on which the defect costs least in r²SCAN, to within 0.05 eV, at a charge of 0.", "The levels on the other site are only for information, and are from r²SCAN's energies in the first supercell, counted from HSE06's valence-band top. On Zn2 it costs as much in mid-gap, and has (+2/+1) at 0.07 eV; (+1/0) at 0.90 eV; (0/−1) at 2.12 eV.", "Only the nearest neighbours are listed, so longer bonds may be left out.", "An element's sites are numbered in the order in which the structure lists them.", "Every value leaves out spin–orbit coupling, which in r²SCAN narrows the host's gap by 0.12 eV (6%).", "The host was relaxed with its symmetry kept. On a coarser k-mesh that both codes took, VASP's gap with the supercell's PAW files differs from our DFT code's in HSE06 by −0.019 eV (−0.7%), and in DD-RSH-CAM by −0.023 eV (−0.7%).", "DD-RSH-CAM's share of exact exchange comes from the electronic permittivity in r²SCAN, and wasn't made self-consistent. Fitted to the screening in the random-phase approximation on r²SCAN's bands, its inverse range is 1.22 Å⁻¹.", "The search can still miss a lower structure. In 91 settled defects of a random sample, twelve further random starting structures at each charge that they held lowered the least energy at some Fermi level by over 0.1 eV in 11, in r²SCAN's first supercell. The median of those falls was 0.4 eV (17% of the gap), and the largest 1.9 eV. Counting unstable charges too, 27 of 424 states fell by over 0.1 eV. This record's values include no such further random structures.", "To scale any error here, 0.1 eV is 4% of this crystal's gap in HSE06. The tests and other runs of ours that the methods' notes cite mostly used earlier builds of the programs."], "on r²SCAN": ["Aligned by the mean electrostatic potential, HSE06's valence-band top lies 0.34 eV below r²SCAN's, and its conduction-band bottom 0.20 eV above r²SCAN's, whose gap is 1.95 eV with the supercell's settings. Unless it is said below, a deep level stays put while those edges move, so its depth changes by that edge's shift.", "With r²SCAN, VASP also relaxed the states that are stable or nearly so in a larger supercell, of 128 atoms whose images lie 16.1 Å apart, and corrected them likewise. That changed their energies by +0.08 eV at +2, +0.07 eV at +1, 0.00 eV at 0 and +0.02 eV at −1. The results include those changes, while the structures and the relaxation that follows a capture are the first cell's. Any other charge takes the change of the nearest one that was repeated. Counting from the valence-band top, the first cell alone gave (+2/+1) at 0.11 eV; (+1/0) at 0.91 eV; (0/−1) at 2.07 eV.", "At a charge of +2, with two unpaired electrons and 79% of the atoms' spin on one Cr, it has 4 Se at 2.40 Å, where Zn had 4 Se at 2.47 Å. At a charge of +1, with three unpaired electrons and 88% of the atoms' spin on one Cr, it has 4 Se at 2.46 to 2.49 Å, where Zn had 4 Se at 2.47 Å. At a charge of 0, with four unpaired electrons and 94% of the atoms' spin on one Cr, it has 4 Se at 2.51 to 2.57 Å, where Zn had 4 Se at 2.47 Å. At a charge of −1, with five unpaired electrons and 94% of the atoms' spin on one Cr, it has 4 Se at 2.56 Å, where Zn had 4 Se at 2.47 Å.", "These energies put the crystal 8 meV per atom above its competing phases of other formulas, which is within the functional's error, so it is taken as level with them, which narrows the chemical potentials' range or fixes them.", "At a charge of +1 the defect can capture an electron from the conduction-band bottom, which frees 1.65 eV. The atoms then move, by 2.7 amu^½ Å in mass-weighted distance, and give 0.26 eV to phonons, so the emission peaks at 1.39 eV. Of that relaxation, 0.08 eV is the correction for the cell's size, mostly for the ions' polarisation beyond it. The motion and its forces are only those within the cell. By the forces that set off that motion, the phonons' mean energy is 23 meV, and so the Huang–Rhys factor is 11. That makes the band 0.18 eV wide at half its height in the cold, and 0.28 eV at 300 K. The two states' parabolas cross 1.9 eV up, which is the classical barrier to capture without light. Any error in HSE06's gap passes into these energies. Stiff modes rule the phonons' mean energy, so the Huang–Rhys factor is a lower bound. This isn't the light of a transition within Cr's own d or f shells, which wasn't calculated. In our tests of an earlier version of this method in GaN, emission peaks were 0.15 to 0.9 eV too low, or 4 to 26% of its gap.", "Where Cr has a partly filled d or f shell, its levels are less sure, since r²SCAN misplaces such a shell. That near the valence-band top, and at so high a charge, (+2/+1) may not lie in the gap at all, given the error of the correction for the cell's size.", "No formation energy is given at a charge of +4 or −2, where the spin that lay lowest in PBEsol had some of its charge in a band, so that the one that was kept may be an excited state.", "With the Fermi level less than 0.04 eV above the valence-band top its energy is below zero, so it would form until it had pushed the Fermi level back.", "The level (+2/+1) lies inside r²SCAN's own valence band, and would leave the gap if it moved with that edge to HSE06's. HSE06 often makes so wide a gap too narrow, by a few tenths of an eV or, in the widest, by over 2 eV, so levels may lie further from one edge or both than is given, and one just inside the true gap may be missed. The edges' error also passes into the formation energies of charged states, and of those with a shallow or localised carrier.", "The chemical potentials rest on energies at 0 K in r²SCAN, by our DFT code, of the elements, the host and any competing phases, each relaxed within its symmetry and searched for lower magnetic states in small cells. Those phases were picked from lists of known and predicted crystals by earlier calculations and learned potentials' estimates, so one may have been missed. Unmeasured cells that seem to be only the host with a little of the guest weren't counted."], "on HSE06": ["Our DFT code then relaxed the perfect cell and eight of the defect's structures in HSE06, on the same lattice. The perfect cell's atoms hardly moved. The valence-band top and the gap of 2.50 eV are HSE06's by our DFT code for the crystal's own cell, whose atoms were relaxed likewise, but on a k-mesh and with its symmetry kept. That hardly changed the gap.", "At each structure's end our DFT code searched for a lower electronic state, with the net spin free. The atoms were held in that search, so it can miss a state that is lower only once they have moved. At a charge of +4 it found a state 0.24 eV lower, with a net moment of 0.0 μB, which isn't counted, since a carrier is in a band or a wide orbital there, which gains too much by exchange with itself in so small a cell. At a charge of −2 it found a state 2.91 eV lower, with a net moment of 4.0 μB, which isn't counted, since a carrier is in a band or a wide orbital there, which gains too much by exchange with itself in so small a cell.", "With r²SCAN, VASP also relaxed the states that are stable or nearly so in a larger supercell, of 128 atoms whose images lie 16.1 Å apart, and corrected them likewise. That changed their energies by +0.08 eV at +2, +0.07 eV at +1, 0.00 eV at 0 and +0.02 eV at −1. HSE06 wasn't run in that cell, and its energies at those charges are given the same changes. Any other charge takes the change of the nearest one that was repeated.", "As the Fermi level rises through the gap, the defect's charge goes from +1 to 0, then −1. (+1/0) lies 0.48 eV above the valence-band top and 2.02 eV below the conduction-band bottom. (0/−1) lies 2.22 eV above the valence-band top and 0.28 eV below the conduction-band bottom.", "Counting from the valence-band top, the study from r²SCAN's energies, in the same gap, has (+2/+1) at 0.10 eV; (+1/0) at 0.85 eV; (0/−1) at 2.09 eV.", "At a charge of +1, with three unpaired electrons and 91% of the atoms' spin on one Cr, it has 4 Se at 2.43 to 2.47 Å, where Zn had 4 Se at 2.47 Å. At a charge of 0, with four unpaired electrons and 93% of the atoms' spin on one Cr, it has 4 Se at 2.49 to 2.56 Å, where Zn had 4 Se at 2.47 Å. At a charge of −1, with five unpaired electrons and 87% of the atoms' spin on one Cr, it has 4 Se at 2.56 Å, where Zn had 4 Se at 2.47 Å.", "The defect's own relaxation in HSE06 gained 0.12 eV at +4, 0.01 eV at +2, 0.01 eV at +1, 0.01 eV at 0, 0.01 eV at −1 and 0.03 eV at −2.", "At a charge of +1 the defect can capture an electron from the conduction-band bottom, which frees 2.02 eV. The atoms then move, by 2.9 amu^½ Å in mass-weighted distance, and give 0.36 eV to phonons, so the emission peaks at 1.66 eV. Of that relaxation, 0.08 eV is the correction for the cell's size, mostly for the ions' polarisation beyond it. The motion and its forces are only those within the cell. By the forces that set off that motion, the phonons' mean energy is 24 meV, and so the Huang–Rhys factor is 15. That makes the band 0.22 eV wide at half its height in the cold, and 0.33 eV at 300 K. The two states' parabolas cross 1.9 eV up, which is the classical barrier to capture without light. Any error in HSE06's gap passes into these energies. Stiff modes rule the phonons' mean energy, so the Huang–Rhys factor is a lower bound. This isn't the light of a transition within Cr's own d or f shells, which wasn't calculated. This hybrid's light, as it's calculated here, wasn't checked against measurement.", "Where Cr has a partly filled d or f shell, its levels are less sure, since its starting structures and spins come from semilocal functionals, and a hybrid too can misplace such a shell.", "HSE06 often makes so wide a gap too narrow, by a few tenths of an eV or, in the widest, by over 2 eV, so levels may lie further from one edge or both than is given, and one just inside the true gap may be missed."], "on DD-RSH-CAM": ["Our DFT code then relaxed the perfect cell and nine of the defect's structures in DD-RSH-CAM, on the same lattice. The perfect cell's atoms moved by up to 0.01 Å, which gained 0.02 eV, and the defect's structures were given the same moves beforehand. The valence-band top and the gap of 3.20 eV are DD-RSH-CAM's by our DFT code for the crystal's own cell, whose atoms were relaxed likewise, but on a k-mesh and with its symmetry kept. That hardly changed the gap. DD-RSH-CAM's share of exact exchange falls from 100% at short range to 16% at long range, which is the inverse of the crystal's electronic permittivity, and is half way between at 0.4 Å.", "At each structure's end our DFT code searched for a lower electronic state, with the net spin free. The atoms were held in that search, so it can miss a state that is lower only once they have moved. For the states that count it found none more than 0.03 eV lower.", "At a charge of +2 the defect was also relaxed from the structure and spin that it has in HSE06, which gave no clearly lower state that it holds tightly.", "With r²SCAN, VASP also relaxed the states that are stable or nearly so in a larger supercell, of 128 atoms whose images lie 16.1 Å apart, and corrected them likewise. That changed their energies by +0.08 eV at +2, +0.07 eV at +1, 0.00 eV at 0 and +0.02 eV at −1. DD-RSH-CAM wasn't run in that cell, and its energies at those charges are given the same changes. Any other charge takes the change of the nearest one that was repeated.", "Counting from the valence-band top, the study from r²SCAN's energies, in HSE06's gap of 2.5 eV, has (+2/+1) at 0.10 eV; (+1/0) at 0.85 eV; (0/−1) at 2.09 eV. That puts (+2/+1) 2.39 eV, (+1/0) 1.65 eV and (0/−1) 0.41 eV below HSE06's conduction-band bottom.", "At a charge of +1, with three unpaired electrons and 91% of the atoms' spin on one Cr, it has 4 Se at 2.43 to 2.47 Å, where Zn had 4 Se at 2.47 Å. At a charge of 0, with four unpaired electrons and 94% of the atoms' spin on one Cr, it has 4 Se at 2.52 to 2.58 Å, where Zn had 4 Se at 2.47 Å. At a charge of −1, with five unpaired electrons and 89% of the atoms' spin on one Cr, it has 4 Se at 2.57 Å, where Zn had 4 Se at 2.47 Å.", "In DD-RSH-CAM some of the charge is in a band at a charge of +4, +2 and −2, so those are left out.", "The defect's own relaxation in DD-RSH-CAM gained 0.02 eV at +1, 0.01 eV at 0 and 0.01 eV at −1.", "Of that relaxation, 0.09 eV is the correction for the cell's size, mostly for the ions' polarisation beyond it. The motion and its forces are only those within the cell. By the forces that set off that motion, the phonons' mean energy is 25 meV, and so the Huang–Rhys factor is 18. That makes the band 0.25 eV wide at half its height in the cold, and 0.37 eV at 300 K. The two states' parabolas cross 3.2 eV up, which is the classical barrier to capture without light. Any error in DD-RSH-CAM's gap passes into these energies. Stiff modes rule the phonons' mean energy, so the Huang–Rhys factor is a lower bound. This isn't the light of a transition within Cr's own d or f shells, which wasn't calculated. This hybrid's light, as it's calculated here, wasn't checked against measurement.", "Where Cr has a partly filled d or f shell, its levels are less sure, since its starting structures and spins come from semilocal functionals, and a hybrid too can misplace such a shell."]}, "run_times": ["HSE06 single point, with a search for lower states, in our DFT code, 2 runs (64 atoms): 665 to 1,444 s each on 8 vCPUs (Intel Xeon).", "HSE06 relaxation, with a search for lower states, in our DFT code, 9 runs (64 atoms): 282 to 6,501 s each on 8 vCPUs (AMD EPYC, Intel Xeon).", "HSE06 band edges of the host in our DFT code, 2 runs (16 atoms): 51 to 56 s each on 16 vCPUs (AMD EPYC, Intel Xeon).", "HSE06 relaxation of the host's own cell in our DFT code (16 atoms): 105 s on 8 vCPUs (Intel Xeon).", "DD-RSH-CAM single point, with a search for lower states, in our DFT code, 2 runs (64 atoms): 967 to 1,957 s each on 8 vCPUs (AMD EPYC, Intel Xeon).", "DD-RSH-CAM relaxation, with a search for lower states, in our DFT code, 10 runs (64 atoms): 1,434 to 9,539 s each on 8 vCPUs (AMD EPYC, Intel Xeon).", "DD-RSH-CAM band edges of the host in our DFT code, 2 runs (16 atoms): 73 to 107 s each on 16 vCPUs (AMD EPYC).", "DD-RSH-CAM relaxation of the host's own cell in our DFT code (16 atoms): 224 s on 8 vCPUs (Intel Xeon).", "HSE06 single point of a reference in our DFT code, 2 runs (2 atoms): 23 to 29 s each on 8 vCPUs (AMD EPYC).", "r²SCAN single point, with a search for lower states, in our DFT code, 5 runs (64 atoms): 103 to 452 s each on 8 vCPUs (Intel Xeon).", "r²SCAN single point of a reference in our DFT code, 2 runs (2 atoms): 4 to 8 s each on 8 vCPUs (AMD EPYC)."]}